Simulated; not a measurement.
{"formula": "MgGa2SiAs4", "space_group": "I-42m", "property": "point defect", "of": {"defect": "O on As's site"}, "method": {"name": "HSE06 supercell at one k-point, with the atoms held where r²SCAN left them after a search in PBEsol, and corrected for its size", "program": "VASP 6.6.1, with our DFT code for the band gap and the permittivities, and pydefect 0.10.1 for the correction", "known_error": "Twenty donors' levels were 0.13 eV from measured ones on average, but the eight deeper than 0.1 eV were 0.3 off and the worst 1.2."}, "notes": ["Only the nearest neighbours are listed, so longer bonds may be left out.", "The remaining notes are on the crystal's structure and ground state.", "The gap in r²SCAN is typically 20 to 30% too narrow, by our tests."], "caution": "Some of these results are doubtful; see the notes after them.", "values": {"host_band_gap_eV": 1.55, "stable_charges": null, "transition_levels": [{"charges": "+1/-1", "above_valence_band_eV": null, "below_conduction_band_eV": null}]}, "structure": {"cell": {"a": 5.769, "c": 11.111}, "sites": [["Mg", "2a", 0, 0, 0], ["Ga", "4d", 0, 0.5, 0.25], ["Si", "2b", 0, 0, 0.5], ["As", "8i", 0.2341, 0.2341, 0.3751]], "relaxed_in": "r²SCAN", "starting_structure": "a calculated one from the Alexandria database"}, "ground_state": {"method": "r²SCAN", "program": "our DFT code", "energy_above_hull_meV_per_atom": 14, "magnetic_order": "none"}, "notes_on_the_results": {"notes": ["Charges from +1 to −3 were calculated, in a supercell of 48 atoms whose images lie 10.7 Å apart. There, at one mean-value k-point, away from Γ, VASP relaxed 19 defect structures with PBEsol, and then, with r²SCAN, the best at each charge that the defect held. A relaxation stops, often at its first step in the second functional, once it is predicted to gain under 4 meV more in the first or 8 meV in the second, and that gain is counted. One that runs out of steps may have up to 50 meV left. The size correction (after Kumagai and Oba) uses a static permittivity of 12.5.", "VASP then ran HSE06 on five of the defect's structures and on the perfect cell, with the atoms held. Those are the states that were stable in r²SCAN or might become so, and the hybrid hasn't tested any other charge. The valence-band top is the perfect cell's highest level, moved by r²SCAN's step from its k-point to the true top, and the gap of 1.6 eV is HSE06's by our DFT code.", "As the Fermi level rises through the gap, the defect's charge seems to go from +1 to −1. (+1/−1) isn't settled: at a charge of 0, the study in r²SCAN, with self-interaction taken out, traps its electron, and the hybrid binds it less than that study does, and by under 0.6 eV if at all, on a structure from that study. Whatever that state's energy, the charges +1 and −1 cross 1.28 eV above the valence-band top and 0.27 eV below the conduction-band bottom, so the donor level is at least that deep. The charge of −1 may not be stable at all, since the state at a charge of 0 may lie lower.", "Counting from the valence-band top, the study from r²SCAN's energies, in the same gap, has (+1/−1) at 1.15 eV.", "At a charge of +1, it has 1 Si at 1.63 Å and 1 Mg at 1.94 Å, where As had 1 Si at 2.36 Å, 2 Ga at 2.47 Å and 1 Mg at 2.58 Å (of which 2 Ga are now 3.29 to 3.37 Å away), and lies 0.6 Å off the site. At a charge of −1, it has 1 Si at 1.68 Å, 1 Mg at 2.07 Å and 1 Ga at 2.09 Å, where As had 1 Si at 2.36 Å, 2 Ga at 2.47 Å and 1 Mg at 2.58 Å (of which 1 Ga is now 3.15 Å away), and lies 0.9 Å off the site, and one Mg atom has moved 0.9 Å towards the defect's site.", "These further numbers aren't settled. A state at a charge of 0 isn't counted, since a carrier is bound less than in r²SCAN with its self-interaction taken out. If it is counted, then by HSE06's own states, at +1, 0, −1 and −2, the metastable (+1/0) lies 0.22 eV below the conduction-band bottom."]}, "run_times": {"this_property": ["Our DFT code, r²SCAN single point (8 atoms, 75 k-points): 7 s on 4 vCPUs (AMD EPYC).", "Our DFT code, HSE06 single point with band energies (8 atoms, 75 k-points, bands at 2 k-points): 46 s on 16 vCPUs (AMD EPYC).", "Our DFT code, r²SCAN single point with band energies (8 atoms, 5×5×5 k-mesh, bands at 4 k-points): 8 s on 4 vCPUs (AMD EPYC).", "Our DFT code, r²SCAN DFPT Γ-point phonons, permittivity and Born charges with their ground state (8 atoms, 147 k-points, 8×8×8 k-mesh for the density and further k-points of its own for the field's response): 46 s on 16 vCPUs (AMD EPYC).", "pydefect, finite-size charge corrections, 26 runs: 1 to 3 s each on 4 vCPUs (AMD EPYC), summing to 52 s.", "Its runs, timed or not, include those on the perfect crystal, and the semilocal search for the defect's structures."]}}